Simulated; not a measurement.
{"formula": "Hf2Co3Si", "space_group": "P6_3/mmc", "property": "optical response and colour of a metal", "method": {"name": "r²SCAN", "program": "dft", "known_error": "In our tests on 21 metals, its reflectance near 633 nm missed the measured one by 4 percentage points in the median, but by 19 to 28 in copper, TiN and AuAl₂, and in an earlier test by 38 in VN."}, "notes": ["The spectrum is that of independent particles, without local fields or spin–orbit coupling. The free electrons' damping isn't calculated, but taken as 0.1 eV. The transitions between bands are smeared by 0.1 eV, and their lifetimes, which would smooth peaks and dips, are left out.", "A reflectance is a flat surface's at normal incidence, and the colour is that of its mirror reflection in daylight. They and ε are means over polarisations. The film is free-standing and has that mean ε, and the sunlight is AM1.5G. The sphere is far smaller than the wavelength, and a value for a range is a mean over photon energy. The dip is the lowest clear local minimum from 390 to 750 nm, and its place is only rough.", "The lowest plasmon is taken as the first energy at which ε₁ rises through zero with an ε₂ under 2, or under 5 if that zero is sharp. The strongest peak of energy loss can lie far higher. Over 8 eV ε₁ often grazes zero, so the plasmon can be many eV wide, and another zero could have counted. Its energy hasn't been tested against measurement.", "The remaining notes are on the crystal's structure and ground state.", "r²SCAN puts the magnetic metals Cr, Fe and Co too low in energy beside many of their compounds, so one that has been made can seem unstable, most of all where that element is among its competing phases."], "structure": {"cell": {"a": 4.963, "c": 7.511}, "sites": [["Hf", "4f", "1/3", "2/3", 0.06], ["Co", "6h", 0.8315, 0.663, 0.25], ["Si", "2a", 0, 0, 0]], "relaxed_in": "r²SCAN", "starting_structure": "a calculated one from the Open Quantum Materials Database"}, "values": {"unscreened_plasma_energy_of_free_electrons_eV": 3.25, "least_unscreened_plasma_energy_over_polarisations_eV": 2.51, "polarisation_of_plasmon_and_onset": "along c", "lowest_plasmon_eV": 19.55, "interband_onset_eV": null, "reflectance_percent": {"450 nm": 53, "550 nm": 55, "633 nm": 59, "650 nm": 59}, "permittivity_at_633_nm": {"ε1": -1.8, "ε2": 25}, "dip_in_reflectance": {"wavelength_nm": 480, "reflectance_percent": 52}, "interband_ε2": {"0.5 eV": 56, "0.75 eV": 51, "1 eV": 49, "1.25 eV": 35, "1.5 eV": 35, "2 eV": 25, "3 eV": 20, "5 eV": 9.7}, "plasmonic_quality_−ε1/ε2_at_633_nm": 0.07, "colour_CIELAB": {"L*": 79, "a*": 3, "b*": 2, "C*": 3}, "sunlight_absorbed_by_an_opaque_piece_percent": 40, "daylight_through_a_10_nm_film_percent": 21, "width_of_hyperbolic_range_eV": 0.0, "absorption_of_a_small_sphere_in_water_um2_per_um3": {"400 to 700 nm": 12, "700 to 1350 nm": 3.8}, "mean_interband_ε2_from_800_to_2500_nm": 44}, "ground_state": {"method": "r²SCAN", "program": "dft", "energy_above_hull_meV_per_atom": 41, "magnetic_order": "none"}, "notes_on_the_results": {"notes": ["The free electrons' plasma energy is 3.25 eV (2.5 across c and 4.4 along c). The plasmon is given for light polarised along c, where the crystal conducts best. That polarisation's ε₁ first rises through zero at 2.06 eV, but with an ε₂ of 20 that is too damped to count as a plasmon. The lowest zero that is sharp, or has little loss, is the plasmon at 19.55 eV.", "Up to 8 eV, the mean ε₂ of the transitions between bands has a local peak of 10 at 4.8 eV. For light polarised along c, the ε₂ of the transitions between bands is already over 1 at 0.3 eV, the lowest energy that is looked at, so no onset is given. A clear window, in which it stays under 1 just above the plasmon, is looked for only where the plasmon lies under 5 eV.", "At 633 nm, depending on the polarisation, it reflects 60% across c and 56% along c, a contrast of 3 points by the unrounded values.", "Between 0.5 and 5 eV, a small sphere of it in water absorbs with its most prominent peak at 4.18 eV, where its cross-section for each volume is 49 μm² per μm³ and ε is −0.41 + 7.7i for the polarisation that absorbs most. The sphere's plasmon needs ε₁ near −3.5 and a small ε₂.", "From 0.42 eV to 1.63 eV, ε₁ is negative for one polarisation and positive for another, and that is the widest of several such stretches. But to count as hyperbolic it has to be larger in size than ε₂ in both, and no such range is 0.05 eV wide. Within that stretch it comes nearest at 0.63 eV, where ε is 24 + 45i across c and −39 + 71i along c."]}, "run_times": {"this_property": ["r²SCAN single point with independent-particle optics (12 atoms, 486 k-points, 211 bands, k·p interpolation between the k-points): 2.1 min on 4 vCPUs (AMD EPYC)."]}}